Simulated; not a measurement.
{"formula": "CsRbTl2Br4", "space_group": "P2/m", "property": "band gap", "method": {"name": "HSE06, without phonons or spin–orbit coupling, but for the values that name the coupling", "program": "dft", "known_error": "In our tests on ten halides of Tl or Pb, HSE06 without spin–orbit coupling missed the measured gap by 0.3 eV on average, either way."}, "notes": ["The change that spin–orbit coupling makes to the gap is from HSE06 made self-consistent with it.", "In our tests on five halides of Tl or Pb, HSE06's gap with the coupling was 0.4 to 1.0 eV narrower than the measured one.", "Coordinates of k are in the reciprocal axes of the conventional cell."], "structure": {"cell": {"a": 8.328, "b": 4.825, "c": 8.38, "beta": 109.5}, "sites": [["Cs", "1a", 0, 0, 0], ["Rb", "1f", 0, 0.5, 0.5], ["Tl", "1e", 0.5, 0.5, 0], ["Tl", "1g", 0.5, 0, 0.5], ["Br", "2m", 0.2628, 0, 0.7476], ["Br", "2n", 0.2685, 0.5, 0.263]], "relaxed_in": "r²SCAN+rVV10", "starting_structure": "a calculated one from the Alexandria database"}, "values": {"band_gap_eV": 3.9, "gap_type": "indirect", "valence_top_at": "zone-boundary point k = (0, 0.5, 0.5)", "conduction_bottom_at": "zone-boundary point k = (0.5, 0, 0)", "least_direct_gap_eV": 4.01, "least_direct_gap_at": "zone-boundary point k = (0.5, 0, 0)", "band_gap_with_spin_orbit_eV": 3.69, "least_direct_gap_with_spin_orbit_eV": 3.79}, "ground_state": {"method": "r²SCAN+rVV10", "program": "dft", "energy_above_hull_meV_per_atom": 40, "band_gap_eV": 3.37, "band_gap_with_spin_orbit_eV": 3.15, "magnetic_order": "none"}, "run_times": {"this_property": ["HSE06 single point with band energies, 2 runs (8 atoms, bands at 2 k-points): 9 s (12 k-points) and 20 s (16 k-points) on 16 vCPUs (Intel Xeon).", "HSE06+SOC single point with band energies (8 atoms, 12 k-points, bands at 2 k-points): 80 s on 16 vCPUs (Intel Xeon).", "Together these used 29 vCPU-minutes."]}}